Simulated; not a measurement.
{"formula": "TaAl", "space_group": "Cmmm", "property": "orbital make-up of the electronic states", "method": {"name": "r²SCAN, with Löwdin's projections of the states", "program": "our DFT code", "known_error": "In our tests on 61 crystals, our DFT code and VASP agreed within 0.05 eV on a centre and 1 point on a share nine times in ten, but another choice of orbitals often changes a share by 10 to 60% of itself, and typically moves a centre by 0.1 eV, or by 0.3 for an early metal's d and 0.7 for a metal's p."}, "notes": ["Our DFT code projects the states on free atoms' orbitals, made orthogonal by Löwdin's method, and our own script averages over energy, so counts and shares are approximate.", "A shell's centre is the mean energy of the middle 80% of its filled states, over all its element's atoms, and its marks are the means around their 10% and 90% points. Its count includes its share of the bonds, so a formally empty shell has one too.", "Energies are from the Fermi level, and states are counted down to −17 eV. A shell may have gaps between its marks, so its centre is a mean and needn't be a level. Weight in a distant band can pull a mark far out, and the centre too.", "Densities of states are of both spins, and are converged to about 5%, except beside narrow peaks and in dips. Those at the Fermi level are averaged over about 0.1 eV, so beside a steep edge they take in its tail.", "The rest of the states lies in shells that aren't named, such as most elements' outer s, or in no orbital, as between the atoms. Most metals' empty p shells aren't projected on, so their neighbours' counts and shares take in part of that weight.", "These states are calculated without spin–orbit coupling, which would split Ta 5d."], "values": {"filled_shells": {"Ta 5d": {"electrons_per_atom": 4.2, "centre_eV": -2.45, "lower_mark_eV": -5.3, "upper_mark_eV": -0.6}, "Al 3p": {"electrons_per_atom": 2.2, "centre_eV": -3.79, "lower_mark_eV": -7.5, "upper_mark_eV": -1.3}}, "states_at_the_fermi_level_per_eV_per_atom": 0.33, "mean_states_per_eV_per_atom_in_ranges_from_the_fermi_level": {"−1.5 to 0 eV": 0.54, "−0.3 to 0 eV": 0.34, "0 to 0.3 eV": 0.34, "0 to 1.5 eV": 0.54}, "shares_at_the_fermi_level_percent": {"Ta 5d": 73, "Al 3p": 13, "the rest": 14}, "states_at_the_fermi_level_per_eV_per_atom_of_its_element": {"Ta 5d": 0.48, "Al 3p": 0.087}}, "structure": {"cell": {"a": 3.799, "b": 4.153, "c": 4.195}, "sites": [["Ta", "2a", 0, 0, 0], ["Al", "2c", 0.5, 0, 0.5]], "relaxed_in": "r²SCAN", "starting_structure": "a calculated one from the Alexandria database"}, "ground_state": {"method": "r²SCAN", "program": "our DFT code", "energy_above_hull_meV_per_atom": 51, "magnetic_order": "none"}, "notes_on_the_results": {"notes": ["Within 1.5 eV of the Fermi level the density of states, per eV and atom and averaged over about 0.1 eV, is highest (0.77) at −1.30 eV. Within 1.5 eV of the Fermi level it is lowest (0.29) at −0.05 eV."]}, "run_times": {"this_property": ["Our DFT code, r²SCAN single point with density of states (2 atoms, 1,521 k-points, 8,464-point k-mesh for the density of states): 13 s on 4 vCPUs (AMD EPYC)."]}}